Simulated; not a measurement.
{"formula": "Ba2VO4", "space_group": "P2_1/c", "property": "a calculation that gave no result", "of": {"calculation": "a core-hole calculation", "settings": {"element": "V", "functional": "hse06"}}, "method": {"name": "a core-hole calculation in HSE06, for the crystal as relaxed in r²SCAN+U (U = 1 eV on V)", "program": "dft"}, "notes": ["The remaining notes are on the crystal's structure and ground state.", "r²SCAN+U can choose the wrong magnetic order, or give one to a crystal that really has none.", "A U can give moments to a compound with one d electron that really has none, as it does the metal SrVO₃, and VO₂, whose ions really pair."], "caution": "The crystal's structure or ground state is in some doubt; see the notes after the results.", "structure": {"cell": {"a": 6.129, "b": 7.689, "c": 11.644, "beta": 117.86}, "sites": [["Ba", "4e", 0.0265, 0.0043, 0.3029], ["Ba", "4e", 0.3155, 0.6565, 0.5751], ["V", "4e", 0.3401, 0.2193, 0.5816], ["O", "4e", 0.1421, 0.178, 0.1353], ["O", "4e", 0.2468, 0.174, 0.9268], ["O", "4e", 0.2904, 0.5078, 0.0824], ["O", "4e", 0.3358, 0.7406, 0.3314]], "relaxed_in": "r²SCAN+U (U = 1 eV on V)", "starting_structure": "a calculated one from the Materials Project"}, "ground_state": {"method": "r²SCAN+U", "program": "dft", "energy_above_hull_meV_per_atom": 0, "magnetic_order": "ferromagnetic", "kind_of_order_is_decided_in_this_method": false}, "notes_on_the_results": {"notes": ["It was stopped before it finished.", "The remaining notes are on the crystal's structure and ground state.", "The lowest calculated mixture of competing phases rests on the fitted energy of V, with which that metal's compounds are usually off by 0.1 eV for each of its atoms, and seldom by over 0.3. Alloys and other metal-rich compounds of V are left out in r²SCAN+U, and one of them might lower the mixture.", "The magnetic order is undecided, since the lowest states are too close to rank with confidence.", "The gap depends on the order: in r²SCAN+U and on the same k-points, another state, with opposed spins and no net moment, has a gap that is 0.11 eV wider."]}, "run_times": {"this_calculation": ["HSE06 single point (28 atoms, 16 k-points, spin-polarised): 9.2 min on 16 vCPUs (AMD EPYC).", "PBEsol+U DFPT permittivity and Born charges with their ground state (28 atoms, 72 k-points, spin-polarised): 23 min on 16 vCPUs (AMD EPYC).", "pydefect, image-charge correction: 2 s on 4 vCPUs (AMD EPYC).", "HSE06 ΔSCF core-level binding energy from a ground state and a core-hole run, unfinished (56 atoms, 8 k-points, spin-polarised): 6.0 h on 32 vCPUs (AMD EPYC).", "Together these used 201 vCPU-hours."]}}